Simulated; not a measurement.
{"series": "Core levels after adsorption of Hacac on hexagonal La₂O₃(0001)", "what_changes": "how the surface is ended", "about": "These values are gathered from the members' own records, and the series may have further members that aren't given here. A pair of members is compared in the methods that have both. The methods disagree on it if two put it in opposite orders, each by more than any stated margin, and it's otherwise too close to tell if one is within that margin. Signs are counted likewise. A percentage is null where the mean size is within the margin. Agreement between methods doesn't show that they're right.", "quantities": [{"quantity": "O 1s binding energy from the clean face's vacuum level, in eV", "methods_and_checks": ["Plane-wave PAW DFT in VASP 6.6.1, as the difference of total energies with and without a core hole, corrected on a surface for the hole's periodic images. Each functional takes the same structure, which r²SCAN+rVV10 in our DFT code relaxed, mostly from a learned potential's proposal. Each element's binding energies are tied to one measured line, so the functionals' agreement on their size shows little, and it's their changes between members that test them. The runs have a frozen core, and on our test molecules r²SCAN's 2p shifts of Al, Si, P and S were on average 6 to 7% larger than all-electron PySCF's, by up to 0.6 eV, and some metals' were off by as large a share or more. A small shift whose initial- and final-state parts nearly cancel can be off by a larger one. A member with unlike atoms of an element gives the sort that its note names. Unless the quantity names an element, that atom can be of another element from one member to the next, as the one that binds comes first. Outside metals each face has its own zero, its vacuum level, so a change of binding energy between faces includes that of their potentials, and spectra wouldn't show it as it stands. Members can differ in their site and coverage, and their own records have the known errors."], "members": [{"member": "bare hexagonal La₂O₃(0001)", "note": "1s of O in Hacac, bonded to C, and to La of the surface; its own record has a doubt; its sort is unchecked against measurements. Its energy was slow to settle, as La₂O₃'s is without a hole too.", "r²SCAN": 535.39, "HSE06": 535.34, "PBEsol": 535.5}, {"member": "hydroxylated hexagonal La₂O₃(0001), with 10.0 OH per nm²", "note": "1s of O in Hacac, bonded to H and C, and to La of the surface; its own record has a doubt; its sort is unchecked against measurements. Its energy was slow to settle, as La₂O₃'s is without a hole too.", "r²SCAN": 535.63, "HSE06": 535.62, "PBEsol": 535.65}]}, {"quantity": "shift from free Hacac's O bonded to C, in eV", "methods_and_checks": ["Plane-wave PAW DFT in VASP 6.6.1, as the difference of total energies with and without a core hole, corrected on a surface for the hole's periodic images. Each functional takes the same structure, which r²SCAN+rVV10 in our DFT code relaxed, mostly from a learned potential's proposal. Each element's binding energies are tied to one measured line, so the functionals' agreement on their size shows little, and it's their changes between members that test them. The runs have a frozen core, and on our test molecules r²SCAN's 2p shifts of Al, Si, P and S were on average 6 to 7% larger than all-electron PySCF's, by up to 0.6 eV, and some metals' were off by as large a share or more. A small shift whose initial- and final-state parts nearly cancel can be off by a larger one. A member with unlike atoms of an element gives the sort that its note names. Unless the quantity names an element, that atom can be of another element from one member to the next, as the one that binds comes first. Outside metals each face has its own zero, its vacuum level, so a change of binding energy between faces includes that of their potentials, and spectra wouldn't show it as it stands. Members can differ in their site and coverage, and their own records have the known errors."], "members": [{"member": "bare hexagonal La₂O₃(0001)", "note": "1s of O in Hacac, bonded to C, and to La of the surface; counted from free Hacac's O bonded to C; its own record has a doubt; its sort is unchecked against measurements. Its energy was slow to settle, as La₂O₃'s is without a hole too.", "r²SCAN": -1.82, "HSE06": -1.85, "PBEsol": -1.83}, {"member": "hydroxylated hexagonal La₂O₃(0001), with 10.0 OH per nm²", "note": "1s of O in Hacac, bonded to C, and to La of the surface; counted from free Hacac's O bonded to C; its own record has a doubt; its sort is unchecked against measurements. Its energy was slow to settle, as La₂O₃'s is without a hole too.", "r²SCAN": -2.77, "HSE06": -2.83, "PBEsol": -2.77}], "agreement": {"margin": 0.1, "all methods": {"on_each_member's_sign": {"agree": 2, "disagree": 0}, "on_each_pair's_order": {"agree": 1, "disagree": 0}}, "HSE06 against r²SCAN": {"on_each_member's_sign": {"agree": 2, "disagree": 0}, "on_each_pair's_order": {"agree": 1, "disagree": 0}, "mean_difference": -0.045, "mean_absolute_difference_as_percent_of_the_mean_size": 2.0, "mean_absolute_difference_in_changes_between_members_as_percent_of_their_mean_size": 3.2}, "PBEsol against r²SCAN": {"on_each_member's_sign": {"agree": 2, "disagree": 0}, "on_each_pair's_order": {"agree": 1, "disagree": 0}, "mean_difference": -0.005, "mean_absolute_difference_as_percent_of_the_mean_size": 0.2, "mean_absolute_difference_in_changes_between_members_as_percent_of_their_mean_size": 1.1}}}, {"quantity": "C 1s binding energy from the clean face's vacuum level, in eV", "methods_and_checks": ["Plane-wave PAW DFT in VASP 6.6.1, as the difference of total energies with and without a core hole, corrected on a surface for the hole's periodic images. Each functional takes the same structure, which r²SCAN+rVV10 in our DFT code relaxed, mostly from a learned potential's proposal. Each element's binding energies are tied to one measured line, so the functionals' agreement on their size shows little, and it's their changes between members that test them. The runs have a frozen core, and on our test molecules r²SCAN's 2p shifts of Al, Si, P and S were on average 6 to 7% larger than all-electron PySCF's, by up to 0.6 eV, and some metals' were off by as large a share or more. A small shift whose initial- and final-state parts nearly cancel can be off by a larger one. A member with unlike atoms of an element gives the sort that its note names. Unless the quantity names an element, that atom can be of another element from one member to the next, as the one that binds comes first. Outside metals each face has its own zero, its vacuum level, so a change of binding energy between faces includes that of their potentials, and spectra wouldn't show it as it stands. Members can differ in their site and coverage, and their own records have the known errors."], "members": [{"member": "bare hexagonal La₂O₃(0001)", "note": "1s of C in Hacac, bonded to O and 2 C, and to O of the surface; its own record has a doubt; its sort is unchecked against measurements. Its energy was slow to settle, as La₂O₃'s is without a hole too.", "r²SCAN": 292.28, "HSE06": 292.44, "PBEsol": 292.29}, {"member": "hydroxylated hexagonal La₂O₃(0001), with 10.0 OH per nm²", "note": "1s of C in Hacac, bonded to O and 2 C, and to O of the surface; its own record has a doubt; its sort is unchecked against measurements. Its energy was slow to settle, as La₂O₃'s is without a hole too.", "r²SCAN": 291.26, "HSE06": 291.38, "PBEsol": 291.26}], "agreement": {"margin": 0.1, "all methods": {"on_each_member's_sign": {"agree": 2, "disagree": 0}, "on_each_pair's_order": {"agree": 1, "disagree": 0}}, "HSE06 against r²SCAN": {"on_each_member's_sign": {"agree": 2, "disagree": 0}, "on_each_pair's_order": {"agree": 1, "disagree": 0}, "mean_difference": 0.14, "mean_absolute_difference_as_percent_of_the_mean_size": 0.0, "mean_absolute_difference_in_changes_between_members_as_percent_of_their_mean_size": 3.9}, "PBEsol against r²SCAN": {"on_each_member's_sign": {"agree": 2, "disagree": 0}, "on_each_pair's_order": {"agree": 1, "disagree": 0}, "mean_difference": 0.005, "mean_absolute_difference_as_percent_of_the_mean_size": 0.0, "mean_absolute_difference_in_changes_between_members_as_percent_of_their_mean_size": 1.0}}}, {"quantity": "shift from free Hacac's C bonded to O and 2 C, in eV", "methods_and_checks": ["Plane-wave PAW DFT in VASP 6.6.1, as the difference of total energies with and without a core hole, corrected on a surface for the hole's periodic images. Each functional takes the same structure, which r²SCAN+rVV10 in our DFT code relaxed, mostly from a learned potential's proposal. Each element's binding energies are tied to one measured line, so the functionals' agreement on their size shows little, and it's their changes between members that test them. The runs have a frozen core, and on our test molecules r²SCAN's 2p shifts of Al, Si, P and S were on average 6 to 7% larger than all-electron PySCF's, by up to 0.6 eV, and some metals' were off by as large a share or more. A small shift whose initial- and final-state parts nearly cancel can be off by a larger one. A member with unlike atoms of an element gives the sort that its note names. Unless the quantity names an element, that atom can be of another element from one member to the next, as the one that binds comes first. Outside metals each face has its own zero, its vacuum level, so a change of binding energy between faces includes that of their potentials, and spectra wouldn't show it as it stands. Members can differ in their site and coverage, and their own records have the known errors."], "members": [{"member": "bare hexagonal La₂O₃(0001)", "note": "1s of C in Hacac, bonded to O and 2 C, and to O of the surface; counted from free Hacac's C bonded to O and 2 C (the one at 292.87 eV in r²SCAN, 1.31, 1.38 and 1.49 Å from its heavy neighbours); its own record has a doubt; its sort is unchecked against measurements. Its energy was slow to settle, as La₂O₃'s is without a hole too.", "r²SCAN": -0.59, "HSE06": -0.57, "PBEsol": -0.57}, {"member": "hydroxylated hexagonal La₂O₃(0001), with 10.0 OH per nm²", "note": "1s of C in Hacac, bonded to O and 2 C, and to O of the surface; counted from free Hacac's C bonded to O and 2 C (the one at 292.87 eV in r²SCAN, 1.31, 1.38 and 1.49 Å from its heavy neighbours); its own record has a doubt; its sort is unchecked against measurements. Its energy was slow to settle, as La₂O₃'s is without a hole too.", "r²SCAN": -1.61, "HSE06": -1.63, "PBEsol": -1.6}], "agreement": {"margin": 0.1, "all methods": {"on_each_member's_sign": {"agree": 2, "disagree": 0}, "on_each_pair's_order": {"agree": 1, "disagree": 0}}, "HSE06 against r²SCAN": {"on_each_member's_sign": {"agree": 2, "disagree": 0}, "on_each_pair's_order": {"agree": 1, "disagree": 0}, "mean_difference": 0.0, "mean_absolute_difference_as_percent_of_the_mean_size": 1.8, "mean_absolute_difference_in_changes_between_members_as_percent_of_their_mean_size": 3.9}, "PBEsol against r²SCAN": {"on_each_member's_sign": {"agree": 2, "disagree": 0}, "on_each_pair's_order": {"agree": 1, "disagree": 0}, "mean_difference": 0.015, "mean_absolute_difference_as_percent_of_the_mean_size": 1.4, "mean_absolute_difference_in_changes_between_members_as_percent_of_their_mean_size": 1.0}}}, {"quantity": "shift from free Hacac's O bonded to H and C, in eV", "methods_and_checks": ["Plane-wave PAW DFT in VASP 6.6.1, as the difference of total energies with and without a core hole, corrected on a surface for the hole's periodic images. Each functional takes the same structure, which r²SCAN+rVV10 in our DFT code relaxed, mostly from a learned potential's proposal. Each element's binding energies are tied to one measured line, so the functionals' agreement on their size shows little, and it's their changes between members that test them. The runs have a frozen core, and on our test molecules r²SCAN's 2p shifts of Al, Si, P and S were on average 6 to 7% larger than all-electron PySCF's, by up to 0.6 eV, and some metals' were off by as large a share or more. A small shift whose initial- and final-state parts nearly cancel can be off by a larger one. A member with unlike atoms of an element gives the sort that its note names. Unless the quantity names an element, that atom can be of another element from one member to the next, as the one that binds comes first. Outside metals each face has its own zero, its vacuum level, so a change of binding energy between faces includes that of their potentials, and spectra wouldn't show it as it stands. Members can differ in their site and coverage, and their own records have the known errors."], "members": [{"member": "bare hexagonal La₂O₃(0001)", "note": "1s of O in Hacac, bonded to H and C, and to La of the surface; counted from free Hacac's O bonded to H and C; its own record has a doubt; its sort is unchecked against measurements. Its energy was slow to settle, as La₂O₃'s is without a hole too.", "r²SCAN": -2.01, "HSE06": -1.95, "PBEsol": -1.99}, {"member": "hydroxylated hexagonal La₂O₃(0001), with 10.0 OH per nm²", "note": "1s of O in Hacac, bonded to H and C, and to La of the surface; counted from free Hacac's O bonded to H and C; its own record has a doubt; its sort is unchecked against measurements. Its energy was slow to settle, as La₂O₃'s is without a hole too.", "r²SCAN": -3.06, "HSE06": -3.04, "PBEsol": -3.07}], "agreement": {"margin": 0.1, "all methods": {"on_each_member's_sign": {"agree": 2, "disagree": 0}, "on_each_pair's_order": {"agree": 1, "disagree": 0}}, "HSE06 against r²SCAN": {"on_each_member's_sign": {"agree": 2, "disagree": 0}, "on_each_pair's_order": {"agree": 1, "disagree": 0}, "mean_difference": 0.04, "mean_absolute_difference_as_percent_of_the_mean_size": 1.6, "mean_absolute_difference_in_changes_between_members_as_percent_of_their_mean_size": 3.8}, "PBEsol against r²SCAN": {"on_each_member's_sign": {"agree": 2, "disagree": 0}, "on_each_pair's_order": {"agree": 1, "disagree": 0}, "mean_difference": 0.005, "mean_absolute_difference_as_percent_of_the_mean_size": 0.6, "mean_absolute_difference_in_changes_between_members_as_percent_of_their_mean_size": 2.9}}}, {"quantity": "shift from free Hacac's C bonded to H and 2 C, in eV", "methods_and_checks": ["Plane-wave PAW DFT in VASP 6.6.1, as the difference of total energies with and without a core hole, corrected on a surface for the hole's periodic images. Each functional takes the same structure, which r²SCAN+rVV10 in our DFT code relaxed, mostly from a learned potential's proposal. Each element's binding energies are tied to one measured line, so the functionals' agreement on their size shows little, and it's their changes between members that test them. The runs have a frozen core, and on our test molecules r²SCAN's 2p shifts of Al, Si, P and S were on average 6 to 7% larger than all-electron PySCF's, by up to 0.6 eV, and some metals' were off by as large a share or more. A small shift whose initial- and final-state parts nearly cancel can be off by a larger one. A member with unlike atoms of an element gives the sort that its note names. Unless the quantity names an element, that atom can be of another element from one member to the next, as the one that binds comes first. Outside metals each face has its own zero, its vacuum level, so a change of binding energy between faces includes that of their potentials, and spectra wouldn't show it as it stands. Members can differ in their site and coverage, and their own records have the known errors."], "members": [{"member": "bare hexagonal La₂O₃(0001)", "note": "1s of C in Hacac, bonded to H and 2 C, and to La of the surface; counted from free Hacac's C bonded to H and 2 C; its own record has a doubt; its sort is unchecked against measurements. Its energy was slow to settle, as La₂O₃'s is without a hole too.", "r²SCAN": -1.92, "HSE06": -1.87, "PBEsol": -1.88}, {"member": "hydroxylated hexagonal La₂O₃(0001), with 10.0 OH per nm²", "note": "1s of C in Hacac, bonded to H and 2 C, and to La of the surface; counted from free Hacac's C bonded to H and 2 C; its own record has a doubt; its sort is unchecked against measurements. Its energy was slow to settle, as La₂O₃'s is without a hole too.", "r²SCAN": -2.8, "HSE06": -2.78, "PBEsol": -2.77}], "agreement": {"margin": 0.1, "all methods": {"on_each_member's_sign": {"agree": 2, "disagree": 0}, "on_each_pair's_order": {"agree": 1, "disagree": 0}}, "HSE06 against r²SCAN": {"on_each_member's_sign": {"agree": 2, "disagree": 0}, "on_each_pair's_order": {"agree": 1, "disagree": 0}, "mean_difference": 0.035, "mean_absolute_difference_as_percent_of_the_mean_size": 1.5, "mean_absolute_difference_in_changes_between_members_as_percent_of_their_mean_size": 3.4}, "PBEsol against r²SCAN": {"on_each_member's_sign": {"agree": 2, "disagree": 0}, "on_each_pair's_order": {"agree": 1, "disagree": 0}, "mean_difference": 0.035, "mean_absolute_difference_as_percent_of_the_mean_size": 1.5, "mean_absolute_difference_in_changes_between_members_as_percent_of_their_mean_size": 1.1}}}, {"quantity": "shift from free Hacac's C bonded to 3 H and C, in eV", "methods_and_checks": ["Plane-wave PAW DFT in VASP 6.6.1, as the difference of total energies with and without a core hole, corrected on a surface for the hole's periodic images. Each functional takes the same structure, which r²SCAN+rVV10 in our DFT code relaxed, mostly from a learned potential's proposal. Each element's binding energies are tied to one measured line, so the functionals' agreement on their size shows little, and it's their changes between members that test them. The runs have a frozen core, and on our test molecules r²SCAN's 2p shifts of Al, Si, P and S were on average 6 to 7% larger than all-electron PySCF's, by up to 0.6 eV, and some metals' were off by as large a share or more. A small shift whose initial- and final-state parts nearly cancel can be off by a larger one. A member with unlike atoms of an element gives the sort that its note names. Unless the quantity names an element, that atom can be of another element from one member to the next, as the one that binds comes first. Outside metals each face has its own zero, its vacuum level, so a change of binding energy between faces includes that of their potentials, and spectra wouldn't show it as it stands. Members can differ in their site and coverage, and their own records have the known errors."], "members": [{"member": "bare hexagonal La₂O₃(0001)", "note": "1s of C in Hacac, bonded to 3 H and C; counted from free Hacac's C bonded to 3 H and C (the one at 291.21 eV in r²SCAN, 1.49 Å from its heavy neighbour); its own record has a doubt; its sort is unchecked against measurements. Its energy was slow to settle, as La₂O₃'s is without a hole too. Of its like atoms that share a line, only the one with the hole gives the shift. They differ in the gas, so a step to another member can include a change of atom.", "r²SCAN": -1.75, "HSE06": -1.73, "PBEsol": -1.75}, {"member": "hydroxylated hexagonal La₂O₃(0001), with 10.0 OH per nm²", "note": "1s of C in Hacac, bonded to 3 H and C; counted from free Hacac's C bonded to 3 H and C (the one at 291.21 eV in r²SCAN, 1.49 Å from its heavy neighbour); its own record has a doubt; its sort is unchecked against measurements. Its energy was slow to settle, as La₂O₃'s is without a hole too. Of its like atoms that share a line, only the one with the hole gives the shift. They differ in the gas, so a step to another member can include a change of atom.", "r²SCAN": -2.58, "HSE06": -2.57, "PBEsol": -2.58}], "agreement": {"margin": 0.1, "all methods": {"on_each_member's_sign": {"agree": 2, "disagree": 0}, "on_each_pair's_order": {"agree": 1, "disagree": 0}}, "HSE06 against r²SCAN": {"on_each_member's_sign": {"agree": 2, "disagree": 0}, "on_each_pair's_order": {"agree": 1, "disagree": 0}, "mean_difference": 0.015, "mean_absolute_difference_as_percent_of_the_mean_size": 0.7, "mean_absolute_difference_in_changes_between_members_as_percent_of_their_mean_size": 1.2}, "PBEsol against r²SCAN": {"on_each_member's_sign": {"agree": 2, "disagree": 0}, "on_each_pair's_order": {"agree": 1, "disagree": 0}, "mean_difference": 0.0, "mean_absolute_difference_as_percent_of_the_mean_size": 0.0, "mean_absolute_difference_in_changes_between_members_as_percent_of_their_mean_size": 0.0}}}, {"quantity": "shift from the substrate's own line, of a surface atom that the species has changed, in eV", "methods_and_checks": ["Plane-wave PAW DFT in VASP 6.6.1, as the difference of total energies with and without a core hole, corrected on a surface for the hole's periodic images. Each functional takes the same structure, which r²SCAN+rVV10 in our DFT code relaxed, mostly from a learned potential's proposal. Each element's binding energies are tied to one measured line, so the functionals' agreement on their size shows little, and it's their changes between members that test them. The runs have a frozen core, and on our test molecules r²SCAN's 2p shifts of Al, Si, P and S were on average 6 to 7% larger than all-electron PySCF's, by up to 0.6 eV, and some metals' were off by as large a share or more. A small shift whose initial- and final-state parts nearly cancel can be off by a larger one. A member with unlike atoms of an element gives the sort that its note names. Unless the quantity names an element, that atom can be of another element from one member to the next, as the one that binds comes first. Outside metals each face has its own zero, its vacuum level, so a change of binding energy between faces includes that of their potentials, and spectra wouldn't show it as it stands. Members can differ in their site and coverage, and their own records have the known errors."], "members": [{"member": "bare hexagonal La₂O₃(0001)", "note": "1s of surface O bonded to 3 La, and to C of the species; its own record has a doubt; its sort is unchecked against measurements. Its energy was slow to settle, as La₂O₃'s is without a hole too.", "r²SCAN": 2.03, "HSE06": 2.12, "PBEsol": 1.91}, {"member": "hydroxylated hexagonal La₂O₃(0001), with 10.0 OH per nm²", "note": "1s of surface O bonded to 3 La, and to C of the species; its own record has a doubt; its sort is unchecked against measurements. Its energy was slow to settle, as La₂O₃'s is without a hole too.", "r²SCAN": 1.86, "HSE06": 1.91, "PBEsol": 1.74}], "agreement": {"margin": 0.1, "all methods": {"on_each_member's_sign": {"agree": 2, "disagree": 0}, "on_each_pair's_order": {"agree": 1, "disagree": 0}}, "HSE06 against r²SCAN": {"on_each_member's_sign": {"agree": 2, "disagree": 0}, "on_each_pair's_order": {"agree": 1, "disagree": 0}, "mean_difference": 0.07, "mean_absolute_difference_as_percent_of_the_mean_size": 3.6, "mean_absolute_difference_in_changes_between_members_as_percent_of_their_mean_size": 23.5}, "PBEsol against r²SCAN": {"on_each_member's_sign": {"agree": 2, "disagree": 0}, "on_each_pair's_order": {"agree": 1, "disagree": 0}, "mean_difference": -0.12, "mean_absolute_difference_as_percent_of_the_mean_size": 6.2, "mean_absolute_difference_in_changes_between_members_as_percent_of_their_mean_size": 0.0}}}]}